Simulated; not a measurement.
{"formula": "CdSbS2Cl", "space_group": "Pnma", "property": "Mössbauer parameters", "of": {"nucleus": "121Sb"}, "method": {"name": "r²SCAN", "program": "dft", "known_error": "In our tests its isomer shifts missed 16 measured ones by 0.5 mm/s on average, and its quadrupole couplings missed 83 measured ones of various elements, three of them Sb's, by 10% in the median."}, "notes": ["The parameters are for atoms at rest. Velocities are for the γ ray of 37.13 keV. The coupling is eQVzz, for the ground level's tabulated quadrupole moment Q of −543 mb (Stone, IAEA, INDC(NDS)-0833, 2021).", "The isomer shift is against InSb, from the density at the nucleus by a straight line that is fitted to the measured shifts of 16 sites. In our tests that line put InSb itself at +0.47 mm/s, and not at zero. How well it ranks similar crystals hasn't been tested.", "Spin–orbit coupling is left out, which can move the gradients at and beside Sb. In our tests it moved some heavy elements' by next to nothing, and Bi's in Bi₂Se₃ by over half.", "The remaining notes are on the crystal's structure and ground state.", "The gap in r²SCAN is typically 20 to 30% too narrow, by our tests."], "structure": {"cell": {"a": 9.689, "b": 3.923, "c": 12.589}, "sites": [["Cd", "4c", -0.0029, 0.25, 0.2321], ["Sb", "4c", 0.316, 0.25, 0.9654], ["S", "4c", 0.0516, 0.25, 0.6104], ["S", "4c", 0.2392, 0.25, 0.3324], ["Cl", "4c", 0.431, 0.25, 0.6084]], "relaxed_in": "r²SCAN", "starting_structure": "a measured one from the Crystallography Open Database"}, "values": {"sites": {"Sb": {"isomer_shift_mm_per_s": -6.54, "quadrupole_coupling_mm_per_s": 10.16, "Vzz_1e21_V_per_m2": -23.2, "asymmetry": 0.04, "Vzz_axis": "at 20° to its shortest bond (to S)"}}}, "ground_state": {"method": "r²SCAN", "program": "dft", "energy_above_hull_meV_per_atom": 0, "magnetic_order": "none"}, "notes_on_the_results": {"notes": ["By Löwdin's projections, Sb's valence shell holds 1.88 s and 2.31 p electrons, of which the p orbital along the axis of Vzz holds 0.87 electrons, and the two across it 0.72 each on average. These counts move charge from anions to cations, so they compare only between sites with like neighbours, and to about 0.03 electron. In our tests an imbalance of under 0.2 electron followed the gradient poorly. In a few test crystals an s electron was worth about −19 mm/s of shift, and a p electron +1."]}, "run_times": {"this_property": ["r²SCAN single point with electric field gradients (20 atoms, 84 k-points): 29 s on 4 vCPUs (AMD EPYC).", "r²SCAN single point (20 atoms, 84 k-points): 49 s on 4 vCPUs (AMD EPYC).", "Together these used 5.2 vCPU-minutes."]}}